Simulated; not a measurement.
{"subject": "Segregation of F as an interstitial to the coincidence interface of NiAl(110) with O-terminated α-quartz SiO2(0001)", "series": ["Guests as interstitials at the coincidence interface of NiAl(110) with O-terminated α-quartz SiO2(0001), in which the guest changes", "F as an interstitial at the interfaces of NiAl (CsCl type), in which the other material or the faces that meet changes"], "method": "Plane-wave PAW r²SCAN, at a cutoff of 570 eV, with no spin–orbit coupling, zero-point energy or entropy. The periodic cell has 320 sites and one guest for every 1.74 nm² of the interface, 8.6 Å from its images. Its size is fixed, and its second interface, whose atoms are held, is 12.1 Å away across the NiAl. The learned potential PET-MAD proposed forms at the interface from 66 starts. r²SCAN relaxed 8 of those forms, mostly the likeliest to be lowest. The perfect crystal, in a cell of 128 sites, was searched likewise. Throughout, the perfect crystal included, the guest is an added atom. It may prefer another sort of site, which isn't compared here. A guest beside a vacancy wasn't tried, and a large one may lie lower there. Nor was it tried on the sites of the SiO2 or inside that, where it may lie lower. Relaxations ran to 0.015 eV/Å, looser than the program's default, on 2 k-points with a Gaussian smearing of 0.25 eV. Each energy is a single point on 14 k-points, at a smearing of 0.15 eV, with a search for lower electronic states, extrapolated to no smearing. In those the program solves a few k-points and interpolates to the rest, which isn't its default, and the search's trials take a coarser mesh. The other cells' meshes are about as dense. The other methods are such single points on r²SCAN's lowest structures, scaled to their own volume of NiAl: PBEsol (510 eV, lengths × 0.9993) and RPBE (510 eV, lengths × 1.0186). Neighbours are an element's atoms up to 1.25 times as far as its nearest. A Bader charge is left out where the program warned that the basins are ill-defined. A segregation energy is a form's energy less that of the guest's lowest form in the perfect crystal, so a negative one means that the interface binds it. Whether the guest would dissolve or precipitate isn't tested.", "known_errors": "In our tests on 6 cases at interfaces, twice the area moved the lowest segregation energy by 0.04 eV on average (8% of the mean size, and at most 0.11 eV), and the change in the work of separation by 0.07 eV on average (8% of the mean size, and at most 0.18 eV). Harder searches on other potentials found a form over 0.05 eV lower, in the bulk or at the interface, in none of 20 random cases, and on the faces in 4 of 20. None of those tests had a compound wire or SiO2. An added guest in a conducting compound has many forms. ", "lab_check": "Too few measurements could be compared to pass or fail our segregation energies at interfaces. Against the only one, a loosely measured enthalpy at Al's interface with Al₂O₃, r²SCAN bound the guest too weakly, by 57% of the measured size.", "clean_interface": {"method": "r²SCAN", "surface_cells_of_wire_and_partner": [15, 8], "angle_between_their_shortest_lattice_vectors_deg": 30.0, "wire_strain_percent": 0, "partner_principal_strains_percent": [2.9, 0.8], "wire_thickness_A": 12.1, "partner_thickness_A": 10.9, "wire_atoms_in_a_full_layer": 30, "wire_atoms_added_at_the_interface": 4, "wires_outer_layers": [{"atoms": 5, "spacing_from_the_partners_first_layer_A": 0.46}, {"atoms": 29, "spacing_from_the_partners_first_layer_A": 2.39}], "pairs_across_the_interface": {"Al-O": {"shortest_A": 1.72, "within_2.24_A": {"pairs_per_nm2": 14.4, "mean_A": 1.88}}, "Al-Si": {"shortest_A": 2.82}, "Ni-O": {"shortest_A": 2.18, "within_2.28_A": {"pairs_per_nm2": 1.1, "mean_A": 2.21}}, "Ni-Si": {"shortest_A": 3.21}}, "work_of_separation_J_m2": 5.68, "parted_face": "The faces keep the interface's own arrangement or number of atoms, so they aren't both perfect.", "work_of_adhesion_against_a_perfect_face_J_m2": 5.0, "work_of_parting_one_layer_within_the_wire_J_m2": 3.37, "bonds_that_the_partners_bare_face_formed_A": {"O-O": [1.44, 1.61, 1.61, 1.61, 1.61, 1.62, 1.62]}, "partner": "Every layer of it has distorted, by 0.31 to 1.19 Å.", "found_by": "learned potentials' searches over translations and the number of the wire's formula units, with the lowest forms relaxed in r²SCAN. The orientation and termination were chosen, and the interface was kept sharp.", "antisites": "The clean interface already has Ni on sites of the crystal's Al (1.3 to 1.6 Å from the plane). Sites here are named by their atoms in the clean cell. So a guest or vacancy in such an atom's place is really on the other sublattice, and its binding includes that antisite's removal, while the other element in its place restores the crystal's order."}, "doubts": ["Some of these results are doubtful; see the notes after them."], "in_the_perfect_crystal": [{"form": "interstitial", "r²SCAN": {"nearest_site_of_the_clean_cell_A": 1.5, "guest_to_neighbours_A": {"Al": [1.78, 1.78], "Ni": [2.1, 2.11, 2.59, 2.6]}, "guest_Voronoi_volume_A3": 9.3, "largest_move_of_the_host_A": 0.37}}], "at_the_interface": [{"form": "interstitial, 0.8 Å from the plane, towards the SiO2", "such_places_per_nm2": 0.57, "r²SCAN": {"nearest_site_of_the_clean_cell_A": 1.52, "guest_to_neighbours_A": {"Al": [1.82, 1.85], "O": [2.42, 2.69, 2.71, 2.75, 2.78, 2.79], "Ni": [2.49]}, "guest_Voronoi_volume_A3": 12.5, "largest_move_of_the_host_A": 1.04, "guest_Bader_charge_e": -0.95, "segregation_energy_eV": -4.24}}, {"form": "interstitial, 0.5 Å from the plane, towards the SiO2", "such_places_per_nm2": 0.57, "r²SCAN": {"nearest_site_of_the_clean_cell_A": 1.87, "guest_to_neighbours_A": {"Al": [1.79, 1.89], "O": [2.45, 2.47, 2.58, 2.62, 2.81]}, "guest_Voronoi_volume_A3": 12.1, "largest_move_of_the_host_A": 0.3, "guest_Bader_charge_e": -0.96, "segregation_energy_eV": -4.17}}, {"form": "interstitial, on the plane", "such_places_per_nm2": 0.57, "r²SCAN": {"nearest_site_of_the_clean_cell_A": 1.88, "guest_to_neighbours_A": {"Al": [1.85, 1.94]}, "guest_Voronoi_volume_A3": 14.7, "largest_move_of_the_host_A": 0.31, "guest_Bader_charge_e": -0.95, "segregation_energy_eV": -4.12}}, {"form": "interstitial, on the plane", "such_places_per_nm2": 0.57, "r²SCAN": {"nearest_site_of_the_clean_cell_A": 1.86, "guest_to_neighbours_A": {"Al": [1.78], "Ni": [1.97]}, "guest_Voronoi_volume_A3": 16.2, "largest_move_of_the_host_A": 0.28, "guest_Bader_charge_e": -0.86, "segregation_energy_eV": -4.11}}, {"form": "interstitial, 0.2 Å from the plane, towards the SiO2", "such_places_per_nm2": 0.57, "r²SCAN": {"nearest_site_of_the_clean_cell_A": 1.8, "guest_to_neighbours_A": {"Al": [1.75], "Ni": [2.24]}, "guest_Voronoi_volume_A3": 15.5, "largest_move_of_the_host_A": 0.15, "guest_Bader_charge_e": -0.89, "segregation_energy_eV": -4.02}}, {"form": "interstitial, on the plane", "such_places_per_nm2": 0.57, "r²SCAN": {"nearest_site_of_the_clean_cell_A": 1.77, "guest_to_neighbours_A": {"Al": [1.76], "Ni": [2.16]}, "guest_Voronoi_volume_A3": 16.0, "largest_move_of_the_host_A": 0.22, "guest_Bader_charge_e": -0.88, "segregation_energy_eV": -3.94}}], "lowest_form": {"segregation_energy_eV": {"r²SCAN": -4.24, "PBEsol": -3.86}, "agreement": "The methods agree on the sign. In r²SCAN and PBEsol the interface binds the guest. They span 0.38 eV, or 9% of the largest."}, "cohesion": {"method": "The cell is parted between its two materials by 13 Å of vacuum, with a dipole correction, and relaxed. The change in the work of separation is the guest's energy on the faces less that in its lowest form at the interface (Rice and Wang's measure), so a positive one strengthens it and a negative one embrittles it. This is ideal brittle parting, with no plasticity, and it matters only as far as the guest gathers there. r²SCAN relaxed 4 of the potential's forms on the faces. The two materials stay joined at the cell's second interface.", "lab_check": "This sort missed its lab check, of the sign of a guest's effect on adhesion. With the guest in the lowest form that counted on either face, r²SCAN (in some cases r²SCAN+rVV10) had the right sign in 12 of 13 cases where it lowers a measured adhesion, and in 6 of 11 where it raises one (3 of 11 before we found values on oxides' faces unsound, and stopped counting them). With the guest kept on the wire's face those were 9 of 13 and 9 of 11. Most of the measurements are loose, and a bare face can be far more reactive than a real one.", "doubts": ["The bare oxygen-rich face is far more reactive than a real one, and the lowest way of pairing its oxygens wasn't searched for.", "Some of these results are doubtful; see the notes after them."], "with_the_guest_on_the_face_of_the_wire": {"form": "added, 1.6 Å beyond the outermost plane of the face of NiAl", "r²SCAN": {"guest_to_neighbours_A": {"Al": [1.65]}, "largest_move_of_the_host_A": 0.06, "guest_Bader_charge_e": -0.9, "change_in_work_function_eV": 0.29, "segregation_energy_eV": -5.46}, "change_in_work_of_separation_eV_per_guest": {"r²SCAN": -1.22, "PBEsol": -1.42}, "at_this_coverage": {"r²SCAN": {"J_m2": -0.11, "percent_of_the_clean_work": -2.0}}, "agreement": "The methods agree on the sign. In r²SCAN and PBEsol it lowers the work of this parting, which may not be the easiest. They span 0.20 eV, or 14% of the largest."}, "with_the_guest_on_the_face_of_the_other_material": "No value is given. That parting may be the easier one.", "notes_on_the_results": {"doubts": ["In r²SCAN, PBEsol and RPBE, on the faces, the cell without the guest is magnetic, and the guest can change its moments.", "The clean NiAl parts more easily within itself, so this isn't where the joint would break, and its own atoms may also gain by staying on the other face.", "So its faces are metastable, and the value of a guest that disturbs them is unsure by up to about 1.0 eV."]}}, "structure": {"about": "The lowest form at the interface, relaxed in r²SCAN, in Å, from the guest outwards. The interface is normal to z.", "cell": [[8.591, 0.0, 0.0], [0.0, 20.248, 0.0], [-0.206, -1.118, 22.998]], "atoms": "F 0.00 0.00 0.00; Al -0.17 1.77 -0.38; Al 0.14 -1.74 -0.60; O -0.83 -0.67 2.18; Ni 0.28 0.36 -2.45; O 1.48 2.25 0.09; O 1.21 -2.34 0.62; O 1.65 0.51 2.15; O -1.14 2.37 0.93; O -1.40 -2.40 0.21; Si -1.97 -1.52 1.48; Si 2.45 1.34 1.00; Si 0.37 -0.01 3.00; O 3.09 0.24 -0.06; Al -2.42 0.35 -2.22; Ni -1.13 -1.66 -2.62; O -3.15 -0.58 0.97; Ni 1.69 -1.62 -2.54; Ni -1.16 2.42 -2.38; Al 3.06 0.36 -2.02; Ni 1.76 2.48 -2.12; O -0.27 1.26 3.75; Al -2.25 -3.27 -1.26; Si 2.27 -3.50 0.81; O 0.80 -1.19 4.00; Ni 0.30 -3.58 -2.42; Al 4.17 -1.19 -0.04; Si -1.68 3.81 1.25; O -2.62 -2.56 2.54; Ni -1.17 0.32 -4.38; O 3.55 2.29 1.70; O 3.60 -2.54 1.34; Ni 1.83 0.30 -4.28; Al 0.34 -1.70 -4.41; Al 0.38 2.30 -4.16; Ni -3.91 -1.68 -2.27; Al 0.26 4.39 -2.26; O -0.14 -3.69 3.37; Ni -3.89 2.38 -2.29; O 2.76 -4.26 -0.52; Al 3.16 -3.51 -2.10; O -3.49 1.39 3.56; O -0.46 4.86 1.72; O -2.03 4.78 -0.02; O -2.85 3.70 2.35; Si 0.20 -2.60 4.53; O 1.79 -4.60 1.88; Si -0.03 2.50 4.72; Al -2.63 -1.68 -4.38; Al -2.45 4.44 -1.80; O -0.73 -5.24 1.26; O 0.50 3.79 3.89; O 4.02 -1.06 3.58; Al -2.58 2.35 -4.26; Si 0.31 -4.95 2.48; O -2.64 -4.91 -0.56; Si -4.19 -2.43 2.83; Si -4.04 2.74 2.88; Al 3.26 -1.71 -4.31; Al 3.17 2.36 -4.10; Al 3.31 4.39 -1.67; Ni -4.01 0.35 -4.14; Ni -1.19 -3.66 -4.31; Si 0.58 5.09 2.98; Ni 1.86 -3.70 -4.26; O -2.73 -0.29 5.34; O -1.16 -2.40 5.39; Si -4.01 0.17 4.49; O 3.53 4.88 0.06; Al -0.48 6.07 0.01; O 2.06 5.27 2.34; Ni -1.17 4.37 -4.19; Ni 1.86 4.39 -4.02; O 1.10 2.11 5.78; O -1.44 2.87 5.40; Al 0.35 0.32 -6.28; Si -1.86 -6.01 0.40; Ni 1.83 -5.63 -2.24; O 1.33 6.24 0.03; O 3.36 0.69 5.39; O 1.44 -3.14 5.39; Si 2.61 5.86 0.92; O 3.96 -3.71 3.64; O 3.83 3.65 4.01; Ni -1.13 -1.69 -6.33; Si -1.81 -1.21 6.29; Ni -1.08 2.37 -6.18; Ni -3.90 -3.75 -4.08; Al -2.59 0.33 -6.28; Ni 1.80 -1.75 -6.33; Ni 1.78 2.34 -6.16; Al 0.27 -5.62 -3.98; O -0.53 -0.44 6.88; Ni 1.69 6.36 -2.13; Ni -1.05 6.48 -2.32; Si 2.37 1.40 6.45; Al 3.19 0.31 -6.25; O 0.40 -6.30 3.35; Ni -3.98 4.41 -4.02; O -1.20 -7.12 -0.65; Ni -3.89 -5.79 -2.14; Al 0.33 -3.74 -6.26; O 0.12 6.41 3.76; Al -2.48 -5.73 -4.06; Al 0.37 4.37 -6.12; O -2.85 -6.84 1.40; O -2.77 -4.83 5.19; O -0.75 7.53 0.87; Al 0.38 6.40 -4.17; Al -2.56 -3.74 -6.27; Ni -4.04 2.35 -6.17; O 1.88 0.28 7.51; Ni -4.00 -1.72 -6.41; Al 3.25 -5.72 -4.09; Si 2.51 -3.82 6.35; Si -2.11 3.87 6.48; Ni -3.91 6.43 -2.27; Al 0.32 -7.71 -1.72; Si -4.23 -5.02 4.50; Al 3.24 -3.76 -6.24; Al -2.59 4.37 -6.15; Al -2.54 6.41 -4.16; Si 4.10 5.03 4.80; Si 0.43 -0.11 8.13; Al 3.18 4.39 -6.09; O -3.15 4.88 5.72; O -2.75 -1.65 7.54; O 3.47 7.29 1.42; O 3.19 -5.09 5.61; O 2.76 5.32 5.68; O 3.72 -2.85 6.80; Al 3.17 6.47 -4.05; O 3.12 2.61 7.21; Ni -1.11 0.28 -8.26; O 3.21 -7.62 1.56; O -4.25 -6.32 3.57; Ni 1.75 0.29 -8.27; Ni -1.08 -5.75 -6.11; Al -2.47 -7.86 -1.93; O 1.91 -8.24 -0.60; O 4.26 6.32 3.83; Al 0.33 -1.73 -8.35; Al 0.33 2.33 -8.21; Ni 1.75 -5.74 -6.09; Al 3.20 -7.72 -1.94; O -0.60 -5.13 6.86; O -0.87 4.61 7.21; Si -0.02 -7.44 4.41; Si -1.88 -5.80 6.14; O -2.75 7.84 2.48; Al 0.38 8.43 -2.05; O -2.92 3.05 7.60; Ni 1.69 -7.66 -3.89; Si -4.01 -7.41 2.41; Ni -1.08 -7.76 -4.00; Si -1.92 8.51 1.27; O -1.34 -6.99 5.21; Al -2.57 2.32 -8.18; Ni -1.09 6.36 -6.14; Al -2.53 -1.75 -8.37; O 1.73 -4.20 7.69; O -0.24 1.12 8.90; Al -2.57 8.45 -1.86; Si 0.35 7.87 4.43; Ni 1.78 6.41 -6.14; Al 3.16 2.33 -8.24; Al 3.15 -1.75 -8.39; O -2.98 8.66 0.02; Ni -1.09 -3.74 -8.32; Ni -4.03 0.29 -8.26; Si -4.28 7.61 2.88; Si 2.39 -8.84 0.88; Ni 3.20 8.39 -2.23; O 0.69 -1.37 9.14; Ni 1.75 -3.76 -8.29; Ni -1.11 4.35 -8.13; Ni -3.93 -5.78 -6.11; O 1.03 -9.16 1.67; Si -4.03 -2.46 8.12; O 1.23 -7.64 5.39; Ni 1.79 4.36 -8.19; Ni -1.10 8.43 -4.12; Si 0.33 -4.84 8.16; Al 3.79 8.70 -0.07; Si 2.24 6.68 6.40; Ni -3.91 -7.73 -4.00; O 1.69 7.76 5.34; Ni 1.73 8.46 -4.16; O -0.45 -8.83 3.73; O 0.58 9.02 3.31; Ni -4.00 6.43 -6.10; Al 0.35 -7.75 -6.02; Si 0.11 5.34 8.25; O 1.03 6.36 7.42; O -0.94 8.20 5.33; Si -4.37 2.94 8.32; O -0.49 -3.85 9.16; Ni -3.96 -3.77 -8.34; O 3.60 -1.71 9.22; Al 0.32 -5.77 -8.23; Ni -4.03 4.36 -8.13; O -2.87 -6.36 7.26; O -3.70 -8.83 3.15; Ni -1.03 -9.83 -2.25; Al -2.50 -7.77 -6.05; O -1.34 9.94 1.73; Ni -3.91 8.46 -4.15; Si -0.04 -9.90 2.61; Ni 1.75 -9.87 -2.18; Al 0.29 0.33 -10.25; Al 3.18 -7.76 -6.02; O -3.37 -3.62 9.06; Al -2.49 -5.77 -8.20; Al 0.33 6.37 -8.18; O 3.81 8.98 3.57; O 1.15 4.56 9.28; Al 0.32 8.41 -6.15; O -4.30 1.68 9.38; Al 3.18 -5.77 -8.16; Al -2.59 0.29 -10.18; Ni -1.15 2.33 -10.23; Al 0.37 -9.76 -4.10; O 3.21 -7.33 7.01; Al -2.55 6.38 -8.12; Ni -1.05 -1.74 -10.46; Al 0.09 -2.63 10.33; O 3.29 -10.15 0.81; Ni 1.71 2.37 -10.30; Al -2.51 8.43 -6.13; Al -0.07 1.36 10.63; Al 3.15 0.29 -10.26; Si 2.34 -8.45 6.23; O 3.53 7.26 7.14; Ni -3.99 -9.77 -2.22; Ni 1.66 -1.72 -10.52; O 3.88 4.29 9.13; Al 3.19 6.39 -8.14; Al -2.52 -9.79 -4.08; Al 3.19 8.44 -6.12; O 0.84 -6.06 9.10; Al 0.35 -3.77 -10.31; Al 0.29 4.39 -10.09; Ni 1.48 -0.59 10.90; Al 3.17 -9.77 -4.08; Ni -1.51 -0.74 10.95; O 3.25 -9.31 5.20; Al -2.88 1.38 10.68; O -0.83 6.00 9.43; Al 2.99 1.32 10.72; Ni -3.99 2.28 -10.24; Al -2.60 4.32 -10.04; Ni -1.04 -7.80 -8.06; Si -1.85 9.25 6.16; Ni -3.98 -1.77 -10.39; Al -2.54 -3.79 -10.35; Al -2.71 -2.86 10.61; Ni 1.71 -7.77 -8.05; Al 2.94 -2.76 10.59; O -2.67 8.39 7.27; Si -4.00 -7.35 7.83; Al 3.20 -3.80 -10.32; Ni 1.38 3.19 11.00; Ni -1.07 -9.80 -6.05; Si -4.17 -9.91 4.27; Al 3.24 4.38 -10.26; Ni -1.42 3.36 11.09; Ni 1.75 -9.80 -6.11; Ni -4.16 -0.78 10.91; Ni -1.10 8.39 -8.20; Al 2.77 5.15 10.26; Ni 1.73 8.39 -8.18; O -3.39 6.71 9.16; Ni -3.94 -7.79 -8.03; O -2.88 -10.30 5.14; Si -3.91 7.81 8.11; Ni 1.65 -4.89 10.79; Ni -1.30 -5.03 10.79; Ni 1.71 -5.80 -10.36; Ni -1.01 -5.80 -10.46; O 1.61 -9.38 7.32; Al -2.43 5.70 10.31; Ni -1.22 6.39 -10.22; Al 0.15 5.32 10.89; O -0.91 -9.93 6.92; Ni -3.96 -9.77 -6.06; Ni 1.84 6.37 -10.22; Ni -3.79 3.85 10.97; O -4.26 -6.73 9.35; Ni -3.91 8.42 -8.11; O -3.51 -8.86 7.84; Ni -3.96 -5.83 -10.19; O -0.30 -8.48 9.07; Ni -4.23 -4.79 10.69; Al 0.16 -7.22 10.28; Ni -3.95 6.42 -10.10; Si 0.21 -9.69 8.09; Al 0.33 -7.82 -10.21; O 0.37 9.24 9.01; Al -2.44 -7.83 -10.03; Al 3.16 -7.81 -9.96; Al -2.83 -6.98 10.70; Al 3.06 -7.06 10.71; Al 0.29 8.37 -10.20; Al 0.35 10.43 -8.12; O 4.04 9.08 8.91; Ni 1.75 7.22 11.10; Al -2.49 10.44 -8.08; Al 3.25 8.43 -10.02; Al -2.52 8.45 -10.23; Al 3.17 10.44 -8.07; Ni -4.35 6.98 11.01; Al -3.36 -9.81 9.25; Al 0.06 9.13 10.74; Ni -1.55 -9.07 10.86; Ni 1.80 -9.06 11.04; Al 3.21 9.16 10.65; Ni -1.00 10.43 -10.10; Ni -2.76 9.13 11.15; Ni 1.77 10.38 -10.23; Ni -4.02 10.45 -9.97; Ni -4.17 -9.04 11.24"}, "notes_on_the_results": {"doubts": ["A form that counts at the interface moves three or more of the host's atoms by over 0.6 Å in this narrow cell, so its energy may depend on the coverage. ", "In RPBE, at the interface, there's no value. Another form or spin state lies over 0.05 eV below r²SCAN's lowest there, in that method."]}, "run_times": ["relaxations with the learned potential PET-MAD, which propose the guest's sites, 3 runs (128 to 320 atoms): 148 to 2,560 s each on 16 vCPUs (AMD EPYC, Intel Xeon).", "r²SCAN relaxation, 6 runs (128 to 129 atoms): 193 to 303 s each on 8 vCPUs (AMD EPYC).", "r²SCAN single point, with a search for lower electronic states, in the DFT code (128 atoms): 37 s on one H100.", "r²SCAN single point, with a search for lower electronic states, in the DFT code, 13 runs (129 to 321 atoms): 38 to 554 s each on one H200.", "PBEsol stresses of the perfect crystal, for its lattice, in the DFT code (2 atoms): 5 s on 16 vCPUs (AMD EPYC).", "PBEsol single point, with a search for lower electronic states, in the DFT code, 8 runs (128 to 321 atoms): 22 to 123 s each on one H200.", "RPBE stresses of the perfect crystal, for its lattice, in the DFT code (2 atoms): 7 s on 16 vCPUs (AMD EPYC).", "RPBE single point, with a search for lower electronic states, in the DFT code, 2 runs (128 to 129 atoms): 22 to 24 s each on one H100.", "r²SCAN relaxation, 9 runs (320 to 321 atoms): 222 to 606 s each on 16 vCPUs (AMD EPYC).", "r²SCAN relaxation, 8 runs (320 to 321 atoms): 19 to 106 s each on one H200.", "RPBE single point, with a search for lower electronic states, in the DFT code, 6 runs (320 to 321 atoms): 40 to 138 s each on one H200."]}